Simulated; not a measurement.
{"formula": "V2Ru3Ga", "space_group": "P4/mmm", "property": "electric field gradients and quadrupole couplings", "method": {"name": "r²SCAN", "program": "dft", "known_error": "In our tests on 74 crystals, none a known magnet or with a U, 83 quadrupole couplings lay typically 10% from the measured ones, but small ones can be far off, and in four salts with nearly degenerate d orbitals Fe's Mössbauer splittings were mostly 1.6 to 3 times too large."}, "notes": ["The gradients are for atoms at rest. Vzz is the tensor's principal value of largest size. A coupling is the size of eQVzz/h, for the isotope's tabulated quadrupole moment Q (Stone, IAEA, INDC(NDS)-0833, 2021). A site's number counts its element's sites in the structure's order.", "The gradients are those of the magnetic state, whose order, uneven filling of the orbitals or slight distortion can give a site a gradient or an asymmetry that the structure's symmetry forbids. Where it makes a site's atoms differ, the largest is given. An NQR line leaves out the hyperfine field of that order, which would split it."], "caution": "Some of these results are doubtful; see the notes after them.", "structure": {"cell": {"a": 2.992, "c": 8.963}, "sites": [["V", "2g", 0, 0, 0.1693], ["Ru", "1c", 0.5, 0.5, 0], ["Ru", "2h", 0.5, 0.5, 0.3283], ["Ga", "1b", 0, 0, 0.5]], "relaxed_in": "r²SCAN", "starting_structure": "a calculated one from the Alexandria database"}, "values": {"sites": {"V": {"Vzz_1e21_V_per_m2": 0.99, "asymmetry": 0.0, "isotope": "51V", "quadrupole_coupling_size_MHz": 1.25, "highest_NQR_line_MHz": 0.268}, "Ru1": {"Vzz_1e21_V_per_m2": -1.33, "asymmetry": 0.0, "isotope": "101Ru", "quadrupole_coupling_size_MHz": 14.7, "highest_NQR_line_MHz": 4.42}, "Ru2": {"Vzz_1e21_V_per_m2": -2.5, "asymmetry": 0.0, "isotope": "101Ru", "quadrupole_coupling_size_MHz": 27.8, "highest_NQR_line_MHz": 8.34}, "Ga": {"Vzz_1e21_V_per_m2": -3.01, "asymmetry": 0.0, "Vzz_axis": "along c", "isotope": "69Ga", "quadrupole_coupling_size_MHz": 12.4, "highest_NQR_line_MHz": 6.22}}}, "ground_state": {"method": "r²SCAN", "program": "dft", "energy_above_hull_meV_per_atom": 43, "magnetic_order": "ferromagnetic", "kind_of_order_is_decided_in_this_method": false}, "notes_on_the_results": {"notes": ["By Löwdin's projections, Ga's p orbital along the axis of Vzz holds 0.88 electrons, and the two across it 0.75 each on average. These counts move charge from anions to cations, so they compare only between sites with like neighbours, and to about 0.03 electron. In our tests an imbalance of under 0.2 electron followed the gradient poorly.", "At V, Ru1 and Ru2, a coarser mesh of k-points may change the gradient by up to a quarter, or by 0.04 × 10²¹ V/m² where it is small.", "The remaining notes are on the crystal's structure and ground state.", "The magnetic order is undecided, since the lowest states are too close to rank with confidence. DFT often gives a metal weak moments that the real one lacks, so this one's may not be real."]}, "run_times": {"this_property": ["r²SCAN single point with electric field gradients, 2 runs (6 atoms, spin-polarised): 34 s (2,250 k-points) and 46 s (4,704 k-points) on 16 vCPUs (AMD EPYC).", "r²SCAN single point (6 atoms, 1,152 k-points, spin-polarised): 50 s on 4 vCPUs (AMD EPYC).", "Together these used 25 vCPU-minutes."]}}